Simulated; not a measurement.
{"formula": "BaGa4Se7", "space_group": "Pc", "property": "an insulator's quasiparticle gap, as photoemission measures it", "method": {"name": "G₀W₀, starting from the crystal as relaxed in r²SCAN+rVV10", "program": "dft", "settings": {"start": "HSE06"}, "as_run": ["G₀W₀ from HSE06, by the DFT code, on the structure that r²SCAN+rVV10 relaxed in the DFT code, with the screening's full dependence on frequency and without spin–orbit coupling or phonons."], "by_quantity": ["band gap, least direct gap: G₀W₀ from HSE06"], "in_general": "One step of many-body perturbation theory corrects a starting functional's band edges for screened exchange and correlation. Excitons, phonons and spin–orbit coupling, which usually lower absorption edges, are left out. Started from r²SCAN it averaged 0.1 eV above 24 simple solids' measured gaps, and started from HSE06 0.3, scattering by 0.2. From r²SCAN, shallow filled d levels left gaps too narrow, by 1.4 eV in CuCl and 0.5 in ZnO, probably partly because our basis is incomplete. The DFT code calculates the quasiparticle levels. Our own scripts extrapolate them in plane waves and k-points, interpolate the corrections onto the crystal's denser bands, and for heavy atoms may estimate spin–orbit coupling from its effect in r²SCAN."}, "notes": ["G₀W₀ from HSE06, by the DFT code, on the structure that r²SCAN+rVV10 relaxed in the DFT code, with the screening's full dependence on frequency and without spin–orbit coupling or phonons."], "values": {"band_gap_by_G₀W₀_from_HSE06_in_eV": 3.24, "least_direct_gap_by_G₀W₀_from_HSE06_in_eV": 3.24, "excess_of_the_least_direct_gap_over_the_band_gap_by_G₀W₀_from_HSE06_in_eV": 0}, "structure": {"cell": {"a": 7.648, "b": 6.523, "c": 14.711, "beta": 121.09}, "sites": [["Ba", "2a", 0, 0.1457, 0], ["Ga", "2a", 0.0737, 0.3431, 0.3194], ["Ga", "2a", 0.3287, 0.1359, 0.8219], ["Ga", "2a", 0.558, 0.3351, 0.3059], ["Ga", "2a", 0.5669, 0.4896, 0.0471], ["Se", "2a", 0.2387, 0.3928, 0.5048], ["Se", "2a", 0.2366, 0.481, 0.7373], ["Se", "2a", 0.4673, 0.0097, 0.2231], ["Se", "2a", 0.5622, 0.1339, 0.0082], ["Se", "2a", 0.7492, 0.4696, 0.7429], ["Se", "2a", 0.7826, 0.3514, 0.4929], ["Se", "2a", 0.9968, 0.0041, 0.7672]], "relaxed_in": "r²SCAN+rVV10", "starting_structure": "a measured one from the Crystallography Open Database"}, "notes_on_the_results": {"notes": ["Band gap by G₀W₀: 3.24 eV, direct, at Γ.", "In HSE06, G₀W₀'s two edge states lie 2.61 eV apart. With bare exact exchange in place of HSE06's exchange and correlation they would lie 8.3 eV apart, so screening takes back 5.1 eV. The quasiparticles' weights Z are 0.79 at the top and 0.81 at the bottom.", "Convergence: 8 k-points, with the screening and the empty bands cut off at 100 eV, give an unconverged 3.19 eV. Extrapolating the mesh, from 4 and 8 points, changes that by +0.02 eV. Extrapolating the basis, by runs with harder PAW files and cutoffs of up to 260 eV on a coarser mesh, from r²SCAN, and by a remainder that is fitted to higher cutoffs in small cells, changes it by +0.04 eV. The numerical error is about ±0.06 eV, mostly from the basis.", "Spin–orbit coupling narrows r²SCAN's gap by 0.08 eV."], "on_the_method": {"caveats": ["The numerical error is about ±0.06 eV, mostly from the basis."], "uncertainty_of_the_calculation": {"band gap": "0.06 eV"}}}, "run_times": {"this_calculation": ["G₀W₀@HSE06 quasiparticle energies with their ground state (24 atoms, 4 k-points, 1,601 bands, 100 eV screening cutoff): 1.9 min on 16 vCPUs (AMD EPYC).", "G₀W₀@HSE06 quasiparticle energies with their ground state (24 atoms, 8 k-points, 1,601 bands, 100 eV screening cutoff): 2.7 min on 60 vCPUs (AMD EPYC).", "G₀W₀@r²SCAN quasiparticle energies with their ground state (24 atoms, 2 k-points, 1,601 bands, 100 eV screening cutoff): 58 s on 4 vCPUs (Intel Xeon).", "G₀W₀@r²SCAN quasiparticle energies with their ground state (24 atoms, 2 k-points, 1,742 bands, 105 eV screening cutoff): 46 s on 16 vCPUs (AMD EPYC).", "G₀W₀@r²SCAN quasiparticle energies with their ground state, 2 runs (24 atoms, 2 k-points): 2.1 min (3,231 bands, 165 eV screening cutoff) and 4.6 min (6,189 bands, 260 eV screening cutoff) on 60 vCPUs (AMD EPYC).", "r²SCAN+rVV10 single point with band energies (24 atoms, 18 k-points, bands at 1 k-point): 42 s on 4 vCPUs (Intel Xeon).", "r²SCAN single point (24 atoms, 18 k-points): 35 s on 4 vCPUs (Intel Xeon).", "r²SCAN single point (24 atoms, 64 k-points): 21 s on 16 vCPUs (AMD EPYC).", "r²SCAN single point with band energies, 2 runs (24 atoms, 18 k-points): 18 s (bands at 13 k-points) and 41 s (bands at 55 k-points) on 16 vCPUs (AMD EPYC).", "r²SCAN single point with band energies (24 atoms, 18 k-points, bands at 1 k-point): 25 s on 4 vCPUs (Intel Xeon).", "r²SCAN+SOC single point with band energies (24 atoms, 18 k-points, with a search for the band edges over many further k-points): 2.8 min on 16 vCPUs (Intel Xeon).", "Together these used 11 vCPU-hours."]}}